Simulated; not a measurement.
{"formula": "PuGa2", "space_group": "P6/mmm", "property": "surface energy and work function", "of": {"face": "(1 0 -1 0)", "termination": "half a plane of Pu, with Ga at 1.30 Å beneath it as cut"}, "method": {"name": "r²SCAN on a slab", "program": "dft", "known_error": "In our r²SCAN tests on four faces of Fe and Ni, work functions were 0.25 to 1.0 eV too low, and Fe's mean surface energy matched measurement; other magnets' are untested."}, "notes": ["The slab was started in the crystal's magnetic order, and no other was tried at the face.", "Its f electrons can settle in other orbitals than the crystal's, which isn't checked directly. In our tests that moved a metal's surface energy by about 0.1 J/m², and made an oxide's far too high.", "The surface stress is rough: in our test on one face of a metal, it went from 0.8 to 1.9 N/m with the mesh and the thickness.", "The moments are sizes, for each element's outermost atoms, however deep those lie. Each is within a sphere whose radius is about 0.4 of its atom's shortest bond, so a change in that bond at the face changes the value by that alone.", "The cut leaves half of one plane on each side, and a face that ends in a whole plane can have very different values.", "The cut breaks 38.6 Pu–Ga (3.13 Å) and 6.4 Ga–Ga (2.61 Å) bonds per nm², for the two new faces together.", "The slab is bare and stoichiometric. A learned potential (PET-OMat) chose its cut and starting positions, from which r²SCAN relaxed it. A reconstruction may have been missed, and no other thickness was tried.", "The values leave out spin–orbit coupling.", "The remaining notes are on the crystal's structure and ground state.", "A partly filled 5f shell has several states in r²SCAN, and a calculation can end in one that is up to 0.1 eV per atom above the lowest, with another gap and another ranking of the magnetic orders. In our tests, r²SCAN's volumes for metals with moments on plutonium ran from 6% too small to 10% too large.", "The ground state's moments on plutonium are the spins alone, without the orbital moments that spin–orbit coupling brings. The real moments on plutonium, and their order, may be quite different, and in many such metals they vanish.", "DFT can miss strong correlation in the 5f bands of plutonium, so the real states at the Fermi level may be quite different.", "r²SCAN can give a metal moments that are too large, or that the real one lacks, and can choose the wrong order."], "caution": "The crystal's structure or ground state is in some doubt; see the notes after the results.", "values": {"surface_energy_J_per_m2": 1.34, "work_function_eV": 2.9, "tensile_surface_stress_averaged_over_directions_N_per_m": 1.5, "outer_atoms_move_out_from_slab_middle_A": {"Pu": -0.11}, "moment_within_spheres_of_topmost_atoms_μB": {"Pu": 5.29}, "their_moment_within_spheres_in_the_crystal_μB": {"Pu": 5.16}}, "structure": {"cell": {"a": 4.521, "c": 3.441}, "sites": [["Pu", "1a", 0, 0, 0], ["Ga", "2d", "1/3", "2/3", 0.5]], "relaxed_in": "r²SCAN", "starting_structure": "a calculated one from the Materials Project", "slab": {"atoms": 24, "thickness_A": 15.7, "surface_cell": {"a": 3.44, "b": 9.04, "gamma": 90.0}}}, "ground_state": {"method": "r²SCAN", "program": "dft", "energy_above_hull_meV_per_atom": 0, "magnetic_order": "ferromagnetic", "kind_of_order_is_decided_in_this_method": false}, "notes_on_the_results": {"notes": ["Another cut of this face gives 1.27 J/m².", "The remaining notes are on the crystal's structure and ground state.", "The magnetic order is undecided, since the lowest states are too close to rank with confidence.", "Spin–orbit coupling takes the ground state's density of states at the Fermi level from 0.75 to 0.94 per eV per atom. So large a change may come from a sharp peak, and is then unreliable."]}, "run_times": {"this_property": ["The learned potential PET-OMat, first guess at the structure, which DFT may not use (3 atoms): 12 s on 4 vCPUs (AMD EPYC).", "The learned potential PET-OMat, screening and relaxations of candidate slabs, 3 runs (at most 96 atoms): from 22 s (1 face) to 1.7 min (12 faces) on 16 vCPUs (AMD EPYC), summing to 2.5 min.", "r²SCAN relaxation in a fixed cell, 4 runs (spin-polarised, cell with vacuum): from 93 s (12 atoms, 88 k-points, 4 steps) to 9.2 min (24 atoms, 44 k-points, 4 steps) on 16 vCPUs (AMD EPYC), summing to 18 min.", "r²SCAN single point, 2 runs (spin-polarised): 4.2 min (6 atoms, 1,632 k-points) and 7.6 min (15 atoms, 144 k-points, cell with vacuum) on 32 vCPUs (AMD EPYC).", "r²SCAN single point, 4 runs (spin-polarised): from 2.1 min (12 atoms, 192 k-points, cell with vacuum) to 7.8 min (24 atoms, 96 k-points, cell with vacuum) on 16 vCPUs (AMD EPYC), summing to 17 min.", "r²SCAN single point, 2 runs (spin-polarised): 47 s (3 atoms, 2,736 k-points) and 5.1 min (12 atoms, 144 k-points, cell with vacuum) on 4 vCPUs (AMD EPYC).", "Together these used 17 vCPU-hours.", "These runs were for 4 cuts of its faces together."]}}